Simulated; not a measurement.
{"formula": "C14H20O2S", "space_group": "P1", "property": "orbital make-up of the electronic states", "method": {"name": "r²SCAN+rVV10, with Löwdin's projections of the states", "program": "our DFT code", "known_error": "In our tests on 61 crystals, our DFT code and VASP agreed within 0.05 eV on a centre and 1 point on a share nine times in ten, but another choice of orbitals often changes a share by 10 to 60% of itself, and typically moves a centre by 0.1 eV, or by 0.3 for an early metal's d and 0.7 for a metal's p."}, "notes": ["Our DFT code projects the states on free atoms' orbitals, made orthogonal by Löwdin's method, and our own script averages over energy, so counts and shares are approximate.", "A shell's centre is the mean energy of the middle 80% of its filled states, over all its element's atoms, and its marks are the means around their 10% and 90% points. Its count includes its share of the bonds, so a formally empty shell has one too.", "What a shell has below the lowest energy that is counted, as in the 2s bands of N, O and F, is left out, so its count can be short.", "Energies are from the valence-band top, and states are counted down to −12 eV. A shell may have gaps between its marks, so its centre is a mean and needn't be a level. Weight in a distant band can pull a mark far out, and the centre too.", "The shares of the highest filled and the lowest empty state are means over any states that are degenerate with them. Those within 0.3 eV can differ, since a flatter band nearby can outweigh that state.", "The rest of the states lies in shells that aren't named, such as most elements' outer s, or in no orbital, as between the atoms.", "The remaining notes are on the crystal's structure and ground state.", "In a crystal of molecules, the gap in r²SCAN+rVV10 was typically 35 to 45% narrower than by G₀W₀ in our tests."], "caution": "The crystal's structure or ground state is in some doubt; see the notes after the results.", "values": {"filled_shells": {"C 2p": {"electrons_per_atom": 2.9, "centre_eV": -4.44, "lower_mark_eV": -8.7, "upper_mark_eV": -1.4}, "H 1s": {"electrons_per_atom": 0.7, "centre_eV": -5.02, "lower_mark_eV": -9.4, "upper_mark_eV": -2.1}, "O 2p": {"electrons_per_atom": 4.8, "centre_eV": -3.07, "lower_mark_eV": -7.2, "upper_mark_eV": -0.5}, "S 3p": {"electrons_per_atom": 2.8, "centre_eV": -4.81, "lower_mark_eV": -8.4, "upper_mark_eV": -0.5}}, "shares_within_0.3_eV_of_the_valence_band_top_percent": {"O 2p": 49, "C 2p": 19, "S 3p": 18, "H 1s": 4, "the rest": 9}, "shares_within_0.3_eV_of_the_conduction_band_bottom_percent": {"C 2p": 75, "S 3p": 8, "O 2p": 5, "H 1s": 1, "the rest": 11}, "shares_of_the_highest_filled_state_percent": {"O 2p": 49, "S 3p": 20, "C 2p": 19, "H 1s": 3, "the rest": 9}, "shares_of_the_lowest_empty_state_percent": {"C 2p": 76, "S 3p": 8, "O 2p": 5, "H 1s": 1, "the rest": 10}}, "structure": {"cell": {"a": 5.255, "b": 8.873, "c": 14.431, "alpha": 79.42, "beta": 88.76, "gamma": 88.65}, "sites": [["C", "1a", 0, 0, 0], ["C", "1a", -0.0377, 0.2759, 0.5538], ["C", "1a", 0.0249, 0.1391, 0.137], ["C", "1a", 0.071, 0.7543, 0.4732], ["C", "1a", 0.0979, 0.7931, 0.5613], ["C", "1a", 0.253, 0.6583, 0.4417], ["C", "1a", 0.25, 0.3215, 0.791], ["C", "1a", 0.3238, 0.7745, 0.2585], ["C", "1a", 0.3036, 0.7349, 0.6171], ["C", "1a", 0.3471, 0.4861, 0.9114], ["C", "1a", 0.4193, 0.6404, 0.0397], ["C", "1a", 0.4167, 0.3418, 0.8726], ["C", "1a", 0.4462, 0.774, 0.1767], ["C", "1a", 0.4596, 0.5992, 0.4963], ["C", "1a", 0.5, 0.5009, 0.9976], ["C", "1a", 0.4839, 0.6385, 0.5847], ["C", "1a", 0.5306, 0.6372, 0.1363], ["C", "1a", 0.5574, 0.1065, 0.509], ["C", "1a", 0.5752, 0.1388, 0.5992], ["C", "1a", 0.7432, 0.1601, 0.4417], ["C", "1a", 0.8173, 0.2792, 0.2577], ["C", "1a", 0.7855, 0.813, 0.7917], ["C", "1a", 0.776, 0.2244, 0.6215], ["C", "1a", 0.8556, 0.9823, 0.9124], ["C", "1a", 0.9137, 0.1399, 0.0406], ["C", "1a", 0.94, 0.277, 0.1761], ["C", "1a", 0.9385, 0.8383, 0.8756], ["C", "1a", 0.9487, 0.2426, 0.4635], ["H", "1a", -0.0427, 0.8683, 0.5865], ["H", "1a", 0.0955, 0.2798, 0.4108], ["H", "1a", 0.1417, 0.845, 0.8565], ["H", "1a", 0.0489, 0.3266, 0.8117], ["H", "1a", 0.1191, 0.3425, 0.571], ["H", "1a", 0.2046, 0.0056, 0.9838], ["H", "1a", 0.1435, 0.4842, 0.9305], ["H", "1a", 0.2119, 0.6448, 0.0476], ["H", "1a", 0.2747, 0.879, 0.2846], ["H", "1a", 0.2805, 0.4118, 0.7295], ["H", "1a", 0.3585, 0.1336, 0.1926], ["H", "1a", 0.286, 0.2109, 0.7696], ["H", "1a", 0.3227, 0.7642, 0.6863], ["H", "1a", 0.3711, 0.5874, 0.8559], ["H", "1a", 0.3999, 0.2425, 0.9298], ["H", "1a", 0.4743, 0.3969, 0.0509], ["H", "1a", 0.3999, 0.0423, 0.49], ["H", "1a", 0.4745, 0.7467, -0.0071], ["H", "1a", 0.4953, 0.8847, 0.1345], ["H", "1a", 0.4702, 0.531, 0.1828], ["H", "1a", 0.4304, 0.0974, 0.6517], ["H", "1a", 0.5994, 0.5247, 0.4699], ["H", "1a", 0.6177, 0.3451, 0.8503], ["H", "1a", 0.6438, 0.5932, 0.6282], ["H", "1a", 0.5824, 0.8086, 0.8101], ["H", "1a", 0.7035, 0.5055, 0.9794], ["H", "1a", 0.6507, 0.9776, 0.9292], ["H", "1a", 0.706, 0.1425, 0.0482], ["H", "1a", 0.7671, 0.3843, 0.2829], ["H", "1a", 0.8103, 0.9068, 0.7317], ["H", "1a", 0.8638, 0.6349, 0.1919], ["H", "1a", 0.7876, 0.2507, 0.6917], ["H", "1a", 0.8401, 0.7057, 0.7689], ["H", "1a", 0.8804, 0.0835, 0.8568], ["H", "1a", 0.9205, 0.7396, 0.933], ["H", "1a", 0.9668, 0.2461, -0.007], ["H", "1a", 0.9889, 0.3871, 0.1331], ["H", "1a", 0.9097, 0.7954, 0.4293], ["H", "1a", 0.9731, 0.8965, 0.0536], ["H", "1a", 0.9657, 0.0334, 0.1842], ["O", "1a", 0.2956, 0.1409, 0.1284], ["O", "1a", 0.4271, 0.1018, 0.3152], ["O", "1a", 0.8015, 0.6383, 0.1279], ["O", "1a", 0.9281, 0.6079, 0.3148], ["S", "1a", 0.2131, 0.6035, 0.3297], ["S", "1a", 0.7118, 0.1074, 0.3286]], "relaxed_in": "r²SCAN+rVV10", "starting_structure": "a measured one from the Crystallography Open Database"}, "ground_state": {"method": "r²SCAN+rVV10", "program": "our DFT code", "energy_above_hull_meV_per_atom": 160, "magnetic_order": "none"}, "notes_on_the_results": {"notes": ["The remaining notes are on the crystal's structure and ground state.", "The crystal's relaxation moved far from the starting structure.", "Its volume ends 10% smaller than in the measured structure from which it began. The calculation leaves out thermal and zero-point expansion."]}, "run_times": {"this_property": ["Our DFT code, r²SCAN+rVV10 single point with density of states (74 atoms, 45 k-points, 308-point k-mesh for the density of states): 5.4 min on 16 vCPUs (AMD EPYC)."]}}